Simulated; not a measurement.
{"formula": "MgBe2Se3", "space_group": "Cc", "property": "surface energy and band edges", "of": {"face": "(1 0 1)", "terminations": ["Se, with MgBe2Se at 0.16 Å beneath it as cut", "Se, with MgBe2Se at 0.16 Å beneath it as cut"]}, "method": {"name": "r²SCAN on a slab", "program": "dft"}, "notes": ["The cut breaks 6.5 Be–Se (2.23 to 2.30 Å) and 3.2 Mg–Se (2.52 to 2.55 Å) bonds per nm², for the two new faces together.", "The slab's two sides end in the same planes, but their atoms may lie differently, so its energy and stress are their means, and any pair of numbers has one for each.", "The slab is bare and stoichiometric. A learned potential (PET-OMat) chose its cut.", "The remaining notes are on the crystal's structure and ground state.", "The gap in r²SCAN is typically 20 to 30% too narrow, by our tests."], "caution": "Some of these results are doubtful; see the notes after them.", "structure": {"cell": {"a": 6.624, "b": 11.589, "c": 6.565, "beta": 108.44}, "sites": [["Mg", "4a", 0, 0.0877, 0], ["Be", "4a", 0.0024, 0.4167, 0.9946], ["Be", "4a", 0.4961, 0.2431, 0.9937], ["Se", "4a", 0.3549, 0.3986, 0.0964], ["Se", "4a", 0.3594, 0.2315, 0.6274], ["Se", "4a", 0.4054, 0.0803, 0.1305]], "relaxed_in": "r²SCAN", "starting_structure": "a calculated one from the Alexandria database", "slab": {"atoms": 108, "thickness_A": 17.4, "surface_cell": {"a": 10.7, "b": 11.59, "gamma": 90.0}}}, "values": {"mean_surface_energy_J_per_m2": null, "ionisation_energy_eV": null, "electron_affinity_eV": null}, "ground_state": {"method": "r²SCAN", "program": "dft", "energy_above_hull_meV_per_atom": 51, "magnetic_order": "none"}, "notes_on_the_results": {"notes": ["As cut, the slab has an electric field inside, from a polar cut or from charge that passes between its sides, and it wasn't relaxed. Another termination of this face needn't have one. Such a field tilts a slab's levels, and makes its energy depend on its thickness. So its figures are unreliable, and none is given as a value."], "on_the_method": {"known_error": "None applies, since it gives no value."}}, "run_times": {"this_property": ["The learned potential PET-OMat, first guess at the structure, which DFT may not use (12 atoms): 9 s on 4 vCPUs (AMD EPYC).", "The learned potential PET-OMat, screening and relaxations of candidate slabs, 4 runs (at most 128 atoms): from 45 s (1 face) to 5.2 min (14 faces) on 16 vCPUs (AMD EPYC), summing to 9.1 min.", "r²SCAN relaxation in a fixed cell, 4 runs (cell with vacuum, 4 steps): from 15 s (24 atoms, 9 k-points) to 75 s (108 atoms, 3 k-points) on 16 vCPUs (AMD EPYC), summing to 2.6 min.", "r²SCAN single point, 7 runs: from 12 s (24 atoms, 4 k-points, cell with vacuum) to 34 s (24 atoms, 16 k-points, cell with vacuum) on 4 vCPUs (AMD EPYC), summing to 2.5 min.", "r²SCAN single point, 12 runs: from 18 s (72 atoms, 2 k-points, cell with vacuum) to 9.7 min (144 atoms, 27 k-points, cell with vacuum) on 16 vCPUs (AMD EPYC), summing to 25 min.", "r²SCAN single point with band energies, 2 runs (cell with vacuum): 31 s (36 atoms, 16 k-points, bands at 20 k-points) and 3.3 min (108 atoms, 6 k-points, bands at 11 k-points) on 16 vCPUs (AMD EPYC).", "r²SCAN single point with band energies, 2 runs (12 atoms, bands at 1 k-point): 8 s (3×3×3 k-mesh) and 10 s (30 k-points) on 4 vCPUs (AMD EPYC).", "HSE06 single point with band energies (12 atoms, 3×3×3 k-mesh, bands at 2 k-points): 14 s on 16 vCPUs (AMD EPYC 9R45).", "HSE06 single point, 2 runs (cell with vacuum): 23 s (24 atoms, 4 k-points) and 1.9 min (72 atoms, 2 k-points) on 16 vCPUs (AMD EPYC).", "Together these used 12 vCPU-hours.", "These runs were for 5 cuts of its faces together."]}}